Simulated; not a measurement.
{"formula": "LuIrSn", "space_group": "P-62m", "property": "Mössbauer parameters", "of": {"nucleus": "119Sn"}, "method": {"name": "r²SCAN", "program": "dft", "known_error": "In our tests its isomer shifts missed 27 measured ones by 0.12 mm/s on average, and its splittings were typically a quarter off, and too large for tin(II)."}, "notes": ["The parameters are for atoms at rest. Velocities are for the γ ray of 23.87 keV. The splitting has the sign of eQVzz, for the excited level's tabulated quadrupole moment Q of −132 mb (Stone, IAEA, INDC(NDS)-0833, 2021).", "The isomer shift is against CaSnO₃ or SnO₂, from the density at the nucleus by a straight line that is fitted to the measured shifts of 27 sites. How well it ranks similar crystals hasn't been tested.", "Spin–orbit coupling is left out, which can move the gradients at and beside Lu, Ir and Sn. In our tests it moved some heavy elements' by next to nothing, and Bi's in Bi₂Se₃ by over half."], "caution": "The crystal's structure or ground state is in some doubt; see the notes after the results.", "structure": {"cell": {"a": 7.453, "c": 3.782}, "sites": [["Lu", "3f", 0.4023, 0, 0], ["Ir", "1a", 0, 0, 0], ["Ir", "2d", "1/3", "2/3", 0.5], ["Sn", "3g", 0.7354, 0, 0.5]], "relaxed_in": "r²SCAN", "starting_structure": "a calculated one from the Materials Project"}, "values": {"sites": {"Sn": {"isomer_shift_mm_per_s": 1.57, "quadrupole_splitting_mm_per_s": -0.56, "Vzz_1e21_V_per_m2": 6.33, "asymmetry": 0.65, "Vzz_axis": "along c"}}}, "ground_state": {"method": "r²SCAN", "program": "dft", "energy_above_hull_meV_per_atom": 0, "magnetic_order": "none"}, "notes_on_the_results": {"notes": ["By Löwdin's projections, Sn's valence shell holds 1.29 s and 2.87 p electrons, of which the p orbital along the axis of Vzz holds 0.93 electrons, and the two across it 0.97 each on average. These counts move charge from anions to cations, so they compare only between sites with like neighbours, and to about 0.03 electron. In our tests an imbalance of under 0.2 electron followed the gradient poorly. In a few test crystals an s electron was worth about +3.6 mm/s of shift, and a p electron −0.4.", "The remaining notes are on the crystal's structure and ground state.", "Learned potentials relaxed some other structures of this formula and put them higher, and DFT didn't calculate them, so one may still be lower."]}, "run_times": {"this_property": ["r²SCAN single point with electric field gradients (9 atoms, 2,662 k-points): 40 s on 16 vCPUs (AMD EPYC).", "r²SCAN single point with electric field gradients (9 atoms, 1,377 k-points): 81 s on 4 vCPUs (AMD EPYC).", "r²SCAN single point (9 atoms, 637 k-points): 49 s on 4 vCPUs (AMD EPYC).", "Together these used 19 vCPU-minutes."]}}